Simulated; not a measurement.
{"formula": "AgTi4(PO4)6", "space_group": "P-1", "property": "band gap and magnetic moments under pressure", "method": {"name": "r²SCAN, from cells of slightly less and more volume with the shape and atoms relaxed, at 0 K", "program": "dft", "known_error": "In our tests of r²SCAN on nine mostly stiff crystals without moments, the gap's dE/d ln V was on average 1.0 eV from the measured one and its dE/dP 7 meV per GPa, though a soft crystal's error per GPa can be many times that, and those tests say nothing of a magnet's slopes."}, "notes": ["The remaining notes are on the crystal's structure and ground state.", "r²SCAN can choose the wrong magnetic order, or give one to a crystal that really has none."], "caution": "Some of these results are doubtful; see the notes after them.", "structure": {"cell": {"a": 8.446, "b": 8.483, "c": 8.655, "alpha": 89.54, "beta": 61.2, "gamma": 60.25}, "sites": [["Ag", "1a", 0, 0, 0], ["Ti", "2i", 0.2789, 0.3641, 0.0812], ["Ti", "2i", 0.2954, 0.8526, 0.5582], ["P", "2i", 0.2189, 0.5341, 0.7525], ["P", "2i", 0.2191, 0.7535, 0.2336], ["P", "2i", 0.4932, 0.969, 0.7554], ["O", "2i", 0.0108, 0.914, 0.2444], ["O", "2i", 0.0247, 0.5317, 0.7894], ["O", "2i", 0.1827, 0.7237, 0.721], ["O", "2i", 0.2074, 0.8168, 0.4069], ["O", "2i", 0.2242, 0.5715, 0.2345], ["O", "2i", 0.2499, 0.5148, 0.9122], ["O", "2i", 0.3359, 0.1962, 0.2228], ["O", "2i", 0.3428, 0.9156, 0.7528], ["O", "2i", 0.3469, 0.1541, 0.9102], ["O", "2i", 0.3792, 0.0079, 0.4326], ["O", "2i", 0.4108, 0.7325, 0.0594], ["O", "2i", 0.4244, 0.3687, 0.576]], "relaxed_in": "r²SCAN", "starting_structure": "a guess, made by putting other elements into another crystal's structure, and relaxing or resizing it with learned potentials"}, "values": {"gap_slope_with_pressure_meV_per_GPa": 87.7, "gap_slope_with_log_volume_eV": -5.87, "least_direct_gap_slope_with_log_volume_eV": null, "log_moment_slope_with_log_volume": null, "hydrostatic_bulk_modulus_GPa": 67.0}, "ground_state": {"method": "r²SCAN", "program": "dft", "energy_above_hull_meV_per_atom": 12, "band_gap_eV": 0.24, "magnetic_order": "ferromagnetic", "kind_of_order_is_decided_in_this_method": false}, "notes_on_the_results": {"notes": ["With 1% less and more volume (steps of 0.01 in ln V), and the shape and atoms relaxed, in the same magnetic order, the pressure changes by +0.66 and −0.68 GPa, which is a bulk modulus of 67.0 GPa. Each 1% of volume changes a by 0.46%, b by 0.47% and c by 0.23%, and the angles too.", "The r²SCAN gap changes by +56 meV when squeezed and by −61 meV when stretched, so dE/d ln V is −5.87 eV and dE/dP is 87.7 meV per GPa.", "The least direct gap changes by +44 meV when squeezed and by −51 meV when stretched. Those make no single slope. The squeezed side alone gives a dE/d ln V of −4.42 eV and the stretched side −5.14, and neither counts as a result.", "The moments are too weak for a slope, at 0.033 μB per atom. From the squeezed cell to the stretched one, the integral of the spin density's size is 0.033, 0.033 and 0.033 μB per atom.", "The remaining notes are on the crystal's structure and ground state.", "The crystal's relaxation began in space group R-3 with 35 atoms in the primitive cell, and didn't keep that symmetry.", "Without a U, the gap in r²SCAN of a compound with moments on an open d shell can be several times too narrow."]}, "run_times": {"this_property": ["r²SCAN relaxation in a fixed cell, 11 runs (35 atoms, 108 k-points, spin-polarised): from 52 s (1 step) to 3.5 min (6 steps) on 16 vCPUs (AMD EPYC), summing to 23 min.", "r²SCAN single point with band energies, 3 runs (35 atoms, 108 k-points, bands at 198 k-points, spin-polarised): 87 s to 2.1 min each on 16 vCPUs (AMD EPYC), summing to 5.0 min.", "Together these used 7.4 vCPU-hours."]}}